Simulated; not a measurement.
{"formula": "Sc3Mg3Rh2", "space_group": "P-62m", "property": "electric field gradients and quadrupole couplings", "method": {"name": "r²SCAN", "program": "dft", "known_error": "In our tests on 74 crystals, 83 quadrupole couplings of various elements lay typically 10% from the measured ones, and within 25% four times in five, though small ones can be far off."}, "notes": ["The gradients are for atoms at rest. Vzz is the tensor's principal value of largest size. A coupling is the size of eQVzz/h, for the isotope's tabulated quadrupole moment Q (Stone, IAEA, INDC(NDS)-0833, 2021)."], "caution": "Some of these results are doubtful; see the notes after them.", "structure": {"cell": {"a": 7.532, "c": 3.219}, "sites": [["Sc", "3f", 0.4271, 0, 0], ["Mg", "3g", 0.7687, 0, 0.5], ["Rh", "2d", "1/3", "2/3", 0.5]], "relaxed_in": "r²SCAN", "starting_structure": "a calculated one from the Alexandria database"}, "values": {"sites": {"Sc": {"Vzz_1e21_V_per_m2": 4.33, "asymmetry": 0.47, "Vzz_axis": "at right angles to c", "isotope": "45Sc", "quadrupole_coupling_size_MHz": 23.0, "highest_NQR_line_MHz": 4.83}, "Mg": {"Vzz_1e21_V_per_m2": -1.51, "asymmetry": 0.9, "isotope": "25Mg", "quadrupole_coupling_size_MHz": 7.26, "highest_NQR_line_MHz": 1.95}, "Rh": {"Vzz_1e21_V_per_m2": 4.26, "asymmetry": 0.0}}}, "ground_state": {"method": "r²SCAN", "program": "dft", "energy_above_hull_meV_per_atom": 61, "magnetic_order": "none"}, "notes_on_the_results": {"notes": ["At Mg and Rh, a coarser mesh of k-points may change the gradient by up to a quarter, or by 0.04 × 10²¹ V/m² where it is small.", "Where the asymmetry is near 1, Vzz's sign and axis say little."]}, "run_times": {"this_property": ["r²SCAN single point with electric field gradients (8 atoms, 3,025 k-points): 10 s on 16 vCPUs (AMD EPYC).", "r²SCAN single point with electric field gradients (8 atoms, 1,620 k-points): 22 s on 4 vCPUs (AMD EPYC).", "Together these used 4.1 vCPU-minutes."]}}